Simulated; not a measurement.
{"step": "CH2NH* → CH2* + NH*", "face": "D0₂₃-ZrAl₃(110)", "about": "Part of a network of reactions for the thermal atomic layer deposition of ZrAl3 on itself. The slab was cut from the crystal at rev-vdW-DF2's lattice (a = 4.007, c = 17.296 Å), and is 8.6 Å thick, with its lowest 57% of atoms held and Al outermost. In rev-vdW-DF2 it had the lowest surface energy of 26 endings of 5 low-index faces that aren't polar, each in its smallest cell, at chemical potentials midway between those of the film's equilibria with its two neighbouring solids. In rev-vdW-DF2's tests of this slab with Cl, CO and an adatom, a finer k-mesh than the energies' moved an energy of adsorption by up to 0.03 eV (1.9%), a wider cell (where the site was the same) by 0.01 eV (0.7%), and more held layers by 0.05 eV (3.6%), where the percentages are of those energies' mean size. The film is taken to be this form of the crystal, though it may grow in another, or be amorphous.", "method": "Plane-wave PAW DFT in our DFT code. rev-vdW-DF2 made the structures and vibrations, from starts that learned potentials proposed, and r²SCAN+rVV10, optB88-vdW and RPBE are single points on those structures. optB88-vdW is close kin to rev-vdW-DF2, so their agreement shows little, and RPBE has no dispersion, so it binds large fragments too weakly. A star marks what is adsorbed. Each fragment is alone in its cell on a clean face, where a film that grows is crowded and rough. Energies are electronic, with no zero-point energy unless they say so. The slab is Al66Zr18, with its lowest 48 atoms held, in a cell of 1.47 nm² by 25 Å, with a dipole correction. Its k-mesh is 2×2 shifted for structures and 3×3 shifted for energies, which are extrapolated from a Gaussian smearing of 0.2 eV. Each energy had a search for lower electronic states. rev-vdW-DF2's also tested for a magnet, and the other methods have spin only where it found one. Wavenumbers are with the slab held still, so by the reduced mass the stretch of a bond to one of its atoms is too low, by up to about half where that atom is much the lighter. Reactants and products are each at their lowest found, and apart, from runs that aren't among those timed here. Free molecules and solids were relaxed in rev-vdW-DF2 too, in cells and meshes of their own, and each method has one cutoff for them and the slab. Atoms count as bonded within 1.22 times the sum of their covalent radii plus 0.1 Å, and hollows of different stacking aren't told apart.", "search": "The learned potential PET-MAD began 18 scans and 40 guesses with the bonds half made, and refined the lowest, which it also tried at 24 other places. Another learned potential climbed from 32 copies of the lowest tops. DFT tried 4 of the lowest paths, and a lower one may exist. Moves between sites and conformers are taken to be faster than the step. One calculator jumped between all these structures, which is the likely cause of any warning on its trajectory's energy.", "known_errors": ["Against 15 barriers of small molecules on Ru, Rh, Ir and NiAl, derived from measurements (three are those of functionals that match molecular beams, one of them RPBE), the mean absolute error was 0.41 eV (46% of the mean size) in rev-vdW-DF2, 0.50 (55%) in r²SCAN+rVV10, 0.35 (39%) in optB88-vdW and 0.16 (18%) in RPBE. On average rev-vdW-DF2 put the 7 from the gas 0.56 eV (77%) too low, the 5 splittings on the surface 0.29 eV (31%) too low and the 3 recombinations 0.28 eV (22%) too high. In rev-vdW-DF2, 29 differences between them of over 0.2 eV (0.87 on average) were 58% off, and 86% had the right sign. So rev-vdW-DF2 missed our pass mark (0.2 eV and 25%, with differences under 50% off and 85% right in sign). RPBE met it. Trends between faces are barely tested. No measured case had a halogen, a precursor or a large ligand, or was on Mo or a silicide.", "A random 162 steps were searched again on PET-MAD alone, about three times as hard and from another seed. In rev-vdW-DF2 its top was over 0.1 eV lower (about 14% of a typical barrier) in 24, and that much higher in 11. Only 10 of the lower ones were converged saddles that lead to the products, and those were at most 0.5 eV lower.", "As a test of the program alone, VASP made r²SCAN+rVV10 single points on the same structures for 1099 steps of smaller fragments without spin. Its barriers differed from our DFT code's by a mean 0.004 eV (0.6% of their mean size), and by at most 0.03."], "outcome": "The top is a saddle that was converged on DFT's forces, with a negative curvature along its mode. DFT relaxations from its two sides gave the structures before and after it. Those could stop at 0.05 eV/Å, so either may be a shelf and no true minimum.", "top_above_the_reactants_eV": {"rev-vdW-DF2": 1.0, "r²SCAN+rVV10": 1.0, "optB88-vdW": 1.01, "RPBE": 1.09, "range": "0.09 eV, 9% of their mean size (0.01 eV without RPBE)"}, "top_above_the_free_molecule_eV": {"rev-vdW-DF2": -0.8, "r²SCAN+rVV10": -0.92, "optB88-vdW": -0.82, "RPBE": 0.0, "range": "0.92 eV, 145% of their mean size (0.12 eV without RPBE)", "signs": "too near zero to tell"}, "reaction_energy_eV": {"rev-vdW-DF2": -1.31, "r²SCAN+rVV10": -1.42, "optB88-vdW": -1.39, "RPBE": -1.3, "range": "0.12 eV, 9% of their mean size (0.11 eV without RPBE)", "signs": "agree"}, "rates": {"about": "By transition-state theory, at kT/h over the highest in free energy of the top and the two sides, with no tunnelling, diffusion or count of equivalent paths. Where two fragments meet, a constant is per site, and is to be multiplied by both coverages. The adsorbate's atoms vibrate harmonically on a rigid slab, with imaginary modes and those under 50 cm⁻¹ raised to that, which understates the entropy of what is loosely bound.", "°C": [200, 300, 400], "forward": {"rev-vdW-DF2_zero_point_change_to_the_top_eV": -0.13, "rev-vdW-DF2_prefactor_over_the_top_at_300_°C_per_s": "2.1e+13", "log10_rate_constant_per_s": {"rev-vdW-DF2": [3.9, 5.6, 6.8], "r²SCAN+rVV10": [3.9, 5.6, 6.9], "optB88-vdW": [3.8, 5.5, 6.8], "RPBE": [3.0, 4.9, 6.2], "range": [0.9, 0.7, 0.7], "range_without_RPBE": [0.1, 0.1, 0.1]}}, "backward": {"rev-vdW-DF2_zero_point_change_to_the_top_eV": -0.04, "rev-vdW-DF2_prefactor_over_the_top_at_300_°C_per_s": "1.5e+13", "log10_rate_constant_per_s": {"rev-vdW-DF2": [-11.1, -6.8, -3.8], "r²SCAN+rVV10": [-12.2, -7.8, -4.6], "optB88-vdW": [-12.1, -7.6, -4.5], "RPBE": [-11.9, -7.5, -4.4], "range": [1.1, 1.0, 0.8], "range_without_RPBE": [1.1, 1.0, 0.8]}}, "from_the_gas": {"about": "Of an ideal gas that is trapped at every collision, and then either leaves or takes this step, on 15 sites a nm².", "collisions_per_site_and_s_at_10_Pa": [15000.0, 14000.0, 13000.0], "log10_chance_per_collision": {"rev-vdW-DF2": [0.0, 0.0, 0.0], "r²SCAN+rVV10": [0.0, 0.0, 0.0], "optB88-vdW": [0.0, 0.0, 0.0], "RPBE": [-3.9, -3.9, -3.8], "range": [3.9, 3.9, 3.8], "range_without_RPBE": [0.0, 0.0, 0.0]}}}, "in_rev-vdW-DF2": {"apart": {"CH2NH*": "C to 1 Al; N to 1 Al and 1 Zr", "CH2*": "C to 2 Al", "NH*": "N to 2 Al and 1 Zr"}, "along_the_path": {"before": {"eV_against_the_top_on_the_structures_mesh": -0.45, "parting_C1–N4_Å": 1.54, "bonded": "C to 1 Al and 1 Zr; N to 2 Al"}, "top": {"eV_against_the_top_on_the_structures_mesh": 0.0, "parting_C1–N4_Å": 2.07, "bonded": "C to 2 Al and 1 Zr; N to 2 Al and 1 Zr"}, "after": {"eV_against_the_top_on_the_structures_mesh": -1.51, "parting_C1–N4_Å": 3.26, "bonded": "C to 2 Al and 1 Zr; N to 2 Al and 1 Zr"}}, "at_the_top": {"bonds_to_the_slab_Å": {"C1–Al(s)": [2.37, 2.42], "C1–Zr(s)": [2.39], "N4–Al(s)": [1.9, 1.91], "N4–Zr(s)": [2.67]}, "own_bonds_Å": {"C1–H2": 1.11, "C1–H3": 1.11, "N4–H5": 1.03}, "bader_charge_e": -1.87, "bader_charges_e": {"C1": -0.6, "H2": 0.01, "H3": 0.01, "N4": -1.65, "H5": 0.35}, "work_function_eV": {"clean": 4.21, "with_it": 3.94}, "d_band_centre_of_the_bonded_atoms_when_clean_eV": 1.24, "largest_move_of_a_slab_atom_Å": 0.2, "wavenumbers_cm-1": "420i 111 163 400 464 500 521 684 750 877 937 1375 2873 2913 3337", "structure_Å": "C1 0.00 0.00 0.89; H2 -0.53 -0.70 1.57; H3 0.70 0.53 1.56; N4 -1.45 1.47 0.79; H5 -1.82 1.83 1.68; Zr(s) 0.45 -0.40 -1.42; Al(s) 0.08 2.23 -0.04; Al(s) -2.18 -0.08 -0.04; Zr(s) -2.49 2.49 -1.44"}}, "notes": ["No barrier was sought between the gas and its adsorbed state."], "run_times": ["a search for a fragment's poses with the learned potential PET-MAD (89 atoms): 196 s on 16 vCPUs (AMD EPYC).", "a search for a step's saddles with the learned potential PET-MAD (89 atoms): 788 s on 16 vCPUs (AMD EPYC).", "rev-vdW-DF2 search for a saddle and its ends in our DFT code, with the learned potential PET-MAD choosing the steps, 2 runs (89 atoms): 948 to 1,071 s each on 16 vCPUs (Intel Xeon).", "rev-vdW-DF2 relaxation of a slab in our DFT code (84 atoms): 34 s on 16 vCPUs (Intel Xeon).", "rev-vdW-DF2 single point on a slab in our DFT code, with a search for lower electronic states, 3 runs (84 to 89 atoms): 63 to 446 s each on 16 vCPUs (AMD EPYC, Intel Xeon).", "r²SCAN+rVV10 single point on a slab in our DFT code, with a search for lower electronic states, 2 runs (84 to 89 atoms): 99 to 322 s each on 16 vCPUs (AMD EPYC, Intel Xeon).", "optB88-vdW single point on a slab in our DFT code, with a search for lower electronic states, 2 runs (84 to 89 atoms): 56 to 89 s each on 16 vCPUs (AMD EPYC, Intel Xeon).", "RPBE single point on a slab in our DFT code, with a search for lower electronic states, 2 runs (84 to 89 atoms): 31 to 32 s each on 16 vCPUs (AMD EPYC, Intel Xeon).", "searches for saddles and their ends with a learned potential, and not DFT (89 atoms): 10 s on one shared H100.", "rev-vdW-DF2 force constants of an adsorbate by finite differences in our DFT code (89 atoms): 396 s on 16 vCPUs (AMD EPYC)."]}